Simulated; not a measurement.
{"formula": "Cs2RuCl5F", "space_group": "I4mm", "property": "electric field gradients and quadrupole couplings", "method": {"name": "r²SCAN+rVV10", "program": "dft", "known_error": "In our tests on 74 crystals, none a known magnet or with a U, 83 quadrupole couplings lay typically 10% from the measured ones, but small ones can be far off, and in four salts with nearly degenerate d orbitals Fe's Mössbauer splittings were mostly 1.6 to 3 times too large."}, "notes": ["The gradients are for atoms at rest. Vzz is the tensor's principal value of largest size. A coupling is the size of eQVzz/h, for the isotope's tabulated quadrupole moment Q (Stone, IAEA, INDC(NDS)-0833, 2021). A site's number counts its element's sites in the structure's order.", "The gradients are those of the magnetic state, whose order, uneven filling of the orbitals or slight distortion can give a site a gradient or an asymmetry that the structure's symmetry forbids. Where it makes a site's atoms differ, the largest is given. An NQR line leaves out the hyperfine field of that order, which would split it.", "The remaining notes are on the crystal's structure and ground state.", "Without a U, the gap in r²SCAN+rVV10 of a compound with moments on an open d shell can be several times too narrow.", "r²SCAN+rVV10 can choose the wrong magnetic order, or give one to a crystal that really has none."], "caution": "Some of these results are doubtful; see the notes after them.", "values": {"sites": {"Cs": {"Vzz_1e21_V_per_m2": -3.48, "asymmetry": 0.98, "isotope": "133Cs", "quadrupole_coupling_size_MHz": 0.289, "highest_NQR_line_MHz": 0.055}, "Ru": {"Vzz_1e21_V_per_m2": 18.3, "asymmetry": 0.0, "isotope": "101Ru", "quadrupole_coupling_size_MHz": 203, "highest_NQR_line_MHz": 61.0}, "Cl1": {"Vzz_1e21_V_per_m2": 15.4, "asymmetry": 0.0, "Vzz_axis": "along c (towards a neighbouring Ru)", "isotope": "35Cl", "quadrupole_coupling_size_MHz": 30.4, "highest_NQR_line_MHz": 15.2}, "Cl2": {"Vzz_1e21_V_per_m2": 17.8, "asymmetry": 0.33, "Vzz_axis": "at right angles to c (towards a neighbouring Ru)", "isotope": "35Cl", "quadrupole_coupling_size_MHz": 35.1, "highest_NQR_line_MHz": 17.9}, "F": {"Vzz_1e21_V_per_m2": 12.5, "asymmetry": 0.0}}}, "structure": {"cell": {"a": 7.147, "c": 9.915}, "sites": [["Cs", "4b", 0, 0.5, 0], ["Ru", "2a", 0, 0, 0.2475], ["Cl", "2a", 0, 0, 0.0156], ["Cl", "8c", 0.233, 0.233, 0.2509], ["F", "2a", 0, 0, 0.4393]], "relaxed_in": "r²SCAN+rVV10", "starting_structure": "a calculated one from the Alexandria database"}, "ground_state": {"method": "r²SCAN+rVV10", "program": "dft", "energy_above_hull_meV_per_atom": 11, "magnetic_order": "antiferromagnetic"}, "notes_on_the_results": {"notes": ["By Löwdin's projections, Cl1's p orbital along the axis of Vzz holds 1.62 electrons, and the two across it 1.84 each on average; Cl2's p orbital along the axis of Vzz holds 1.61 electrons, and the two across it 1.87 each on average. These counts move charge from anions to cations, so they compare only between sites with like neighbours, and to about 0.03 electron. In our tests such counts followed large changes of a gradient, but not always those of about 10%.", "Where the asymmetry is near 1, Vzz's sign and axis say little.", "The remaining notes are on the crystal's structure and ground state.", "The ground state leaves out spin–orbit coupling, which is strong on Ru, and can change or remove the moments, and with them the order and any gap."]}, "run_times": {"this_property": ["r²SCAN+rVV10 single point with electric field gradients (18 atoms, 72 k-points, spin-polarised): 24 s on 16 vCPUs (AMD EPYC).", "r²SCAN+rVV10 single point (18 atoms, 72 k-points, spin-polarised): 37 s on 16 vCPUs (AMD EPYC).", "Together these used 16 vCPU-minutes."]}}